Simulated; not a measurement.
{"formula": "Ag2SnTeO6", "space_group": "C2/m", "property": "Bader charges", "method": {"name": "r²SCAN, with Bader's analysis of the density", "program": "our DFT code", "known_error": "In our tests on over 100 crystals, our DFT code's and VASP's mean charges of an element differed by 0.01 e in the median, and by about 0.3 e at most, in perchlorates, where our DFT code's match a calculation with all the electrons."}, "notes": ["A Bader charge is not an oxidation state: in a salt it's usually smaller, and in an alloy it also counts how the atoms share the space.", "Our own script averages the atoms' charges, and gives any maximum of the density on a bond between two like atoms of a non-metal or metalloid to those atoms.", "The values leave out spin–orbit coupling.", "The remaining notes are on the crystal's structure and ground state.", "The ground state's two gaps alone don't show whether spin–orbit coupling has inverted the bands.", "r²SCAN puts Cu's and Ag's filled d levels too high, so such a compound's gap is typically 0.8 to 1.5 eV too narrow, and can close."], "structure": {"cell": {"a": 9.539, "b": 5.59, "c": 5.535, "beta": 125.55}, "sites": [["Ag", "4i", 0.2501, 0, 0.7571], ["Sn", "2a", 0, 0, 0], ["Te", "2d", 0, 0.5, 0.5], ["O", "4i", 0.2589, 0, 0.3538], ["O", "8j", 0.0507, 0.2573, 0.7903]], "relaxed_in": "r²SCAN", "starting_structure": "a calculated one from the Alexandria database"}, "values": {"mean_charges_e": {"Ag": 0.7, "Sn": 2.64, "Te": 3.44, "O": -1.25}, "mean_basin_volumes_Å3": {"Ag": 16.1, "Sn": 9.7, "Te": 8.4, "O": 11.6}}, "ground_state": {"method": "r²SCAN", "program": "our DFT code", "energy_above_hull_meV_per_atom": 71, "magnetic_order": "none"}, "run_times": {"this_property": ["Our DFT code, r²SCAN single point with Bader charges (10 atoms, 9×9×9 k-mesh): 16 s on 16 vCPUs (Intel Xeon)."]}}